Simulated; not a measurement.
{"formula": "C16H24N2NiO14S2", "space_group": "P-1", "property": "magnetic ground state among collinear orders", "method": {"name": "r²SCAN+rVV10", "program": "dft", "known_error": "On insulators without a U in our tests, it told rightly whether a magnet has a net moment or is an antiferromagnet in 124 of 135, missed measured ordered moments by 0.4 μB on average, and gave an order to 9 of 22 that really have none. Its competing phases and elements may have used any of our builds. Put on one zero, their energies agreed within 0.13 meV per atom in nine of ten, but about one magnetic run in fifty ended in another state."}, "notes": ["The moments are spins alone, and a site's is that within a sphere whose radius is about 0.4 of its atom's shortest bond.", "Without a U, the gap in r²SCAN+rVV10 of a compound with moments on an open d shell can be several times too narrow."], "caution": "Some of these results are doubtful; see the notes after them.", "values": {"magnetic_order": "ferromagnetic", "kind_of_order_is_decided_in_this_method": false, "net_moment_μB_per_formula_unit": 2.0, "magnetisation_T": 0.043, "site_moments_μB": {"Ni": 1.69}}, "structure": {"cell": {"a": 7.232, "b": 7.339, "c": 11.374, "alpha": 98.51, "beta": 98.05, "gamma": 110.3}, "sites": [["N", "2i", 0.1691, 0.7271, 0.3406], ["H", "2i", 0.03, 0.3344, 0.2988], ["H", "2i", 0.0533, 0.2568, 0.8659], ["H", "2i", 0.0951, 0.1331, 0.4437], ["H", "2i", 0.1876, 0.7649, 0.9397], ["H", "2i", 0.1968, 0.3811, 0.9857], ["H", "2i", 0.2623, 0.9471, 0.8794], ["H", "2i", 0.2011, 0.0573, 0.2231], ["H", "2i", 0.337, 0.0273, 0.1354], ["H", "2i", 0.3943, 0.8685, 0.5644], ["H", "2i", 0.3702, 0.5018, 0.2172], ["H", "2i", 0.4315, 0.4799, 0.8612], ["H", "2i", 0.4615, 0.6699, 0.7085], ["Ni", "1a", 0, 0, 0], ["C", "2i", 0.1243, 0.4049, 0.3884], ["C", "2i", 0.1608, 0.2938, 0.4696], ["C", "2i", 0.2104, 0.6121, 0.4242], ["C", "2i", 0.2845, 0.3865, 0.5855], ["C", "2i", 0.331, 0.7079, 0.539], ["C", "2i", 0.368, 0.5952, 0.6195], ["C", "2i", 0.4242, 0.7266, 0.112], ["C", "2i", 0.5008, 0.3939, 0.809], ["O", "2i", 0.0695, 0.6377, 0.2373], ["O", "2i", 0.139, 0.2437, 0.9358], ["O", "2i", 0.1403, 0.8545, 0.8977], ["O", "2i", 0.2323, 0.9103, 0.3728], ["O", "2i", 0.2391, 0.0922, 0.1486], ["O", "2i", 0.2894, 0.6283, 0.0194], ["O", "2i", 0.5031, 0.0868, 0.8556], ["S", "2i", 0.3231, 0.2269, 0.6759]], "relaxed_in": "r²SCAN+rVV10", "starting_structure": "a measured one from the Crystallography Open Database"}, "ground_state": {"method": "r²SCAN+rVV10", "program": "dft", "energy_above_hull_meV_per_atom": 260}, "notes_on_the_results": {"notes": ["Its volume ends 5% smaller than in the measured structure from which it began. The calculation leaves out thermal and zero-point expansion.", "The magnetic order is undecided, since the lowest states are too close to rank with confidence. One of them has opposed spins and no net moment, and the values are for another. The spins lie 7.2 Å or more apart and hardly couple, so they would be paramagnetic at all but the lowest temperatures.", "This is the lowest state found from nine collinear starts. With the full k-points, and relaxed only where that promised a gain, the best other state, in which the share of Ni–Ni pairs that are opposed is none at 7.23 Å, all at 7.34 Å and all at 11.37 Å, lies within 0.1 meV per Ni of it.", "Removing the spin costs 2.1 eV with no atom moved, so that wasn't relaxed."]}}